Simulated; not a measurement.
{"step": "NbCl5* + H* → NbCl4* + HCl*", "covered_by": "H*, 15 in the cell, or 9.8 a nm²", "face": "NbSi₂(10-12)", "about": "Part of a network of reactions for the thermal atomic layer deposition of NbSi2 on itself. The slab was cut from the crystal at rev-vdW-DF2's lattice (a = 4.810, c = 6.607 Å), and is 7.6 Å thick, with its lowest 52% of atoms held and Si outermost. In rev-vdW-DF2 it had the lowest surface energy, by only 1 to 3%, of 24 endings of 6 low-index faces that aren't polar, each in its smallest cell, at chemical potentials midway between those of the film's equilibria with its two neighbouring solids. In rev-vdW-DF2's tests of this slab with Cl, CO and an adatom, a finer k-mesh than the energies' moved an energy of adsorption by up to 0.006 eV (0.5%), a wider cell (where the site was the same) by 0.01 eV (1.0%), and more held layers by 0.03 eV (2.5%), where the percentages are of those energies' mean size.", "method": "Plane-wave PAW DFT in our DFT code. rev-vdW-DF2 made the structures and vibrations, from starts that learned potentials proposed, and r²SCAN+rVV10, optB88-vdW and RPBE are single points on those structures. optB88-vdW is close kin to rev-vdW-DF2, so their agreement shows little. RPBE has no dispersion, so it binds large fragments too weakly, to the slab and to each other. A star marks what is adsorbed. Energies are electronic, with no zero-point energy unless they say so. PET-MAD ran with D3 dispersion. The slab is Nb27Si60, with its lowest 45 atoms held, in a cell of 1.53 nm² by 25 Å, with a dipole correction. Its k-mesh is 2×2 shifted for structures and 3×3 shifted for energies, which are extrapolated from a Gaussian smearing of 0.2 eV. Each energy had a search for lower electronic states. rev-vdW-DF2's also tested for a magnet, and the other methods have spin only where it found one. In a bond or a structure the slab's atoms are marked (s) and the layer's (l), and z is from the slab's highest atom under the layer alone. Atoms count as bonded within 1.22 times the sum of their covalent radii plus 0.1 Å, and hollows of different stacking aren't told apart. Wavenumbers are with the slab held still, so by the reduced mass the stretch of a bond to one of its atoms is too low, by up to about half where that atom is much the lighter. The layer is held still too, so the stretch of a heavy atom's bond to one of its light atoms can be several times too low. The layer's copies are spectators, and whatever the equation names is added to them. Every structure has that same count, which stay whole on the slab but are arranged anew, and its energy is taken against the layer alone, as its own search arranged it, which needn't be the lowest way. What is added can squeeze the spectators into the rest of a small cell, which can cost more than on a wide face at this coverage. Only a metal atom that is added, bare or in a complex, may bond to spectators, and not if one of its ligands is their like. Any other bond to one counts as another species, and so as another step. Whether such a layer would form, or last at a process's temperature, isn't tested here. Each reactant and product is at its lowest found, in a cell of its own with the whole layer. But NbCl5* was sought by landing the free molecule, so a lower form may lie behind a barrier. A path may pass through such a form, and the values still count from the given one.", "the_layer_alone_in_rev-vdW-DF2": {"copies_by_their_bonds": {"H to 1 Nb and 1 Si": 12, "H to 1 Si": 3}}, "search": "The learned potential PET-MAD began 18 scans and 40 guesses with the bonds half made, tried tops in 80 further arrangements of the spectators, and refined the lowest. DFT tried 3 of its lowest paths, and a lower one may exist. Moves between sites, of the spectators too, are taken to be faster than the step.", "known_errors": ["Against 15 barriers of small molecules on Ru, Rh, Ir and NiAl, derived from measurements (three are those of functionals that match molecular beams, one of them RPBE), the mean absolute error was 0.41 eV (46% of the mean size) in rev-vdW-DF2, 0.50 (55%) in r²SCAN+rVV10, 0.35 (39%) in optB88-vdW and 0.16 (18%) in RPBE. On average rev-vdW-DF2 put the 7 from the gas 0.56 eV (77%) too low, the 5 splittings on the surface 0.29 eV (31%) too low and the 3 recombinations 0.28 eV (22%) too high. In rev-vdW-DF2, 29 differences between them of over 0.2 eV (0.87 on average) were 58% off, and 86% had the right sign. So rev-vdW-DF2 missed our pass mark (0.2 eV and 25%, with differences under 50% off and 85% right in sign). RPBE met it. Trends between faces are barely tested. No measured case had a halogen, a precursor or a large ligand, or was on Mo or a silicide.", "In all 26 whole reactions that were checked against tabulated enthalpies (of metal halides, carbonyls and RuO₄), all four methods put the way from the gaseous precursor to the film too far uphill, by a mean 1.6 to 1.9 eV a molecule (47% to 57% of the mean size). Their spread doesn't show this error, and how it's shared among the steps is unknown.", "That check is of clean faces. Among spectators only two values were checked, water's binding among O on Ru and CO's barrier to burning among O on Rh (with 0.44 of a layer, against the measured 0.5), and the mean absolute error was 0.18 eV (20% of the mean size) in rev-vdW-DF2, 0.33 (37%) in r²SCAN+rVV10, 0.18 (21%) in optB88-vdW and 0.27 (30%) in RPBE. These are too few for a pass.", "A lower arrangement may exist. A fragment that is no step's reactant has seldom had such a start.", "Of 161 random states and tops on covered faces, a search twice as long from another seed found one lower by over 0.1 eV for 29 (18%), by 1.12 eV at most, and only a higher one for 25. It found one for 1 of the 2 that had none.", "In 14 random cases with no spin in the narrower cells, VASP's r²SCAN+rVV10 gave the saddles' heights over their two ends within 0.008 eV of this program's on average (1.0% of their mean size), and 0.04 eV at worst."], "outcome": "The top is a saddle that was converged on DFT's forces, with a negative curvature along its mode. DFT relaxations from its two sides gave the structures before and after it. Those could stop at 0.05 eV/Å, so either may be a shelf and no true minimum.", "top_above_the_reactants_eV": {"covered": {"rev-vdW-DF2": 1.69, "r²SCAN+rVV10": 1.78, "optB88-vdW": 1.69, "RPBE": 1.57, "range": "0.21 eV, 12% of their mean size (0.09 eV without RPBE)"}, "clean": {"rev-vdW-DF2": 2.09, "r²SCAN+rVV10": 2.29, "optB88-vdW": 2.07, "RPBE": 2.25}}, "rise_of_the_top_from_the_clean_face_eV": {"rev-vdW-DF2": 0.88, "r²SCAN+rVV10": 1.0, "optB88-vdW": 0.83, "RPBE": 0.97, "range": "0.17 eV, 18% of their mean size (0.17 eV without RPBE)", "signs": "agree"}, "rates": {"about": "By transition-state theory, at kT/h over the highest in free energy of the top and the two sides, with no tunnelling, diffusion or count of equivalent paths. Where two fragments meet, a constant is per site, and is to be multiplied by both coverages. The adsorbate's atoms vibrate harmonically on a rigid slab, with imaginary modes and those under 50 cm⁻¹ raised to that, which understates the entropy of what is loosely bound. They leave out the layer's own vibrations and the entropy of its arrangements. The products apart have no energy here, so no rise to them is counted.", "°C": [200, 300, 400], "forward": {"rev-vdW-DF2_zero_point_change_to_the_top_eV": -0.1, "rev-vdW-DF2_prefactor_over_the_top_at_300_°C_per_s": "3.5e+13", "log10_rate_constant_per_s": {"rev-vdW-DF2": [-3.5, -0.4, 1.7], "r²SCAN+rVV10": [-4.4, -1.2, 1.0], "optB88-vdW": [-3.4, -0.4, 1.7], "RPBE": [-2.2, 0.6, 2.6], "range": [2.2, 1.8, 1.6], "range_without_RPBE": [1.0, 0.8, 0.7]}}}, "in_rev-vdW-DF2": {"apart": {"NbCl5*": "Nb to 3 Nb and 2 Si; Cl to 1 Nb (×3); Cl to 1 Si", "H*": "H to 1 Nb and 1 Si"}, "along_the_path": {"before": {"eV_against_the_top_on_the_structures_mesh": -0.77, "parting_Nb1–Cl6_Å": 2.64, "forming_Cl6–H7_Å": 2.37, "bonded": "Nb to 3 Nb and 3 Si; Cl to 1 Nb (×3); Cl to 1 Si; H to 1 Nb and 1 Si"}, "top": {"eV_against_the_top_on_the_structures_mesh": 0.0, "parting_Nb1–Cl6_Å": 2.77, "forming_Cl6–H7_Å": 1.57, "bonded": "Nb to 3 Nb and 2 Si; Cl to 1 Nb (×3)"}, "after": {"eV_against_the_top_on_the_structures_mesh": -0.74, "parting_Nb1–Cl6_Å": 4.35, "forming_Cl6–H7_Å": 1.32, "bonded": "Nb to 3 Nb and 3 Si; Cl to 1 Nb (×3)"}}, "at_the_top": {"bonds_to_the_slab_Å": {"Nb1–Si(s)": [2.53, 2.58], "Nb1–Nb(s)": [3.46, 3.46, 3.56], "Cl2–Nb(s)": [2.6], "Cl3–Nb(s)": [2.53], "Cl4–Nb(s)": [2.61]}, "own_bonds_Å": {"Nb1–Cl2": 2.56, "Nb1–Cl3": 2.56, "Nb1–Cl4": 2.51, "Nb1–Cl5": 2.35, "Nb1–Cl6": 2.77, "Cl6–H7": 1.57}, "bader_charge_e": -0.98, "bader_charges_e": {"Nb1": 1.6, "Cl2": -0.58, "Cl3": -0.57, "Cl4": -0.58, "Cl5": -0.52, "Cl6": -0.4, "H7": 0.07}, "work_function_eV": {"the_layer_alone": 4.55, "with_it": 5.38}, "wavenumbers_cm-1": "848i 61 72 86 99 117 133 150 152 167 178 205 215 220 231 252 259 273 351 587 902", "to_the_nearest_spectators_Å": ["Cl4–H(l) 2.65", "Cl6–H(l) 2.84", "Cl2–H(l) 2.91"], "structure_Å": "Nb1 0.00 0.00 1.27; Cl2 -2.12 -1.43 1.37; Cl3 2.45 -0.64 1.65; Cl4 1.13 2.24 1.33; Cl5 -0.03 -0.18 3.62; Cl6 -2.01 1.77 1.99; H7 -1.95 2.35 0.54; Nb(s) -1.98 -1.36 -1.22; Nb(s) 1.26 2.16 -1.27; Nb(s) 2.62 -0.74 -0.87; Si(s) -1.16 1.16 -0.73; Si(s) 0.33 -2.10 -0.10; H(l) 2.53 4.47 1.02; H(l) -3.24 4.27 1.48; H(l) -4.79 -2.49 0.92"}}, "doubts": ["Some of these results are doubtful; see the notes after them."], "notes_on_the_results": {"doubts": ["NbCl5*, with the layer, moves an atom of the slab by about 0.98 Å, so it doesn't simply lie on the face as that was cut.", "On PET-MAD 14 of 112 starts of NbCl5* on the clean face broke up, so it may split as it lands. Its state is only the lowest that stayed whole.", "The top, with the layer, moves an atom of the slab by about 0.77 Å, so it doesn't simply lie on the face as that was cut."]}, "run_times": ["a search for a fragment's layers with the learned potential PET-MAD (123 atoms): 2,771 s on 16 vCPUs (AMD EPYC).", "anneals by molecular dynamics, and relaxations with a learned potential, and not DFT (102 atoms): 114 s on one shared H100.", "relaxations with a learned potential, and not DFT (102 atoms): 1 s on one shared H100.", "rev-vdW-DF2 relaxation of a slab in our DFT code, 5 runs (102 atoms): 50 to 130 s each on 16 vCPUs (AMD EPYC).", "rev-vdW-DF2 single point on a slab in our DFT code, with a search for lower electronic states, 4 runs (102 to 109 atoms): 20 to 342 s each on 16 vCPUs (AMD EPYC).", "a search for a fragment's poses with the learned potential PET-MAD (93 atoms): 1,149 s on 16 vCPUs (AMD EPYC).", "a search for a step's saddles with the learned potential PET-MAD, 2 runs (94 to 109 atoms): 2,850 to 3,339 s each on 16 vCPUs (AMD EPYC, Intel Xeon).", "a search for a fragment's poses among spectators with the learned potential PET-MAD (108 atoms): 693 s on 16 vCPUs (Intel Xeon).", "rev-vdW-DF2 search for a saddle and its ends in our DFT code, with the learned potential PET-MAD choosing the steps (109 atoms): 3,404 s on 16 vCPUs (Intel Xeon).", "r²SCAN+rVV10 single point on a slab in our DFT code, with a search for lower electronic states, 2 runs (102 to 109 atoms): 147 to 203 s each on 16 vCPUs (AMD EPYC).", "optB88-vdW single point on a slab in our DFT code, with a search for lower electronic states, 2 runs (102 to 109 atoms): 44 to 49 s each on 16 vCPUs (AMD EPYC).", "RPBE single point on a slab in our DFT code, with a search for lower electronic states, 2 runs (102 to 109 atoms): 34 to 70 s each on 16 vCPUs (AMD EPYC, Intel Xeon).", "rev-vdW-DF2 force constants of an adsorbate by finite differences in our DFT code, 2 runs (109 atoms): 229 to 556 s each on 16 vCPUs (AMD EPYC, Intel Xeon)."]}